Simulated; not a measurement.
{"layers_of": "H", "formula": "H", "series": "Only the coverage changes.", "face": "NiSi(010)", "about": "Part of a network of reactions for the thermal atomic layer deposition of NiSi on itself. The slab was cut from the crystal at rev-vdW-DF2's lattice (a = 5.156, b = 3.364, c = 5.600 Å), and is 6.7 Å thick, with its lowest 40% of atoms held and Ni and Si outermost. In rev-vdW-DF2 its surface energy is 16% above that of the lowest face that was tried, (111), at chemical potentials midway between those of the film's equilibria with its two neighbouring solids. In rev-vdW-DF2's tests of this slab with Cl, CO and an adatom, a finer k-mesh than the energies' moved an energy of adsorption by up to 0.01 eV (0.9%), a wider cell (where the site was the same) by 0.05 eV (3.9%), and more held layers by 0.03 eV (2.3%), where the percentages are of those energies' mean size. Large adsorbates in the wide cell also shift the top atoms sideways, by up to 0.5 Å, which those tests don't cover. ", "method": "Plane-wave PAW DFT in our DFT code. rev-vdW-DF2 made the structures and vibrations, from starts that learned potentials proposed, and r²SCAN+rVV10, optB88-vdW and RPBE are single points on those structures. optB88-vdW is close kin to rev-vdW-DF2, so their agreement shows little. RPBE has no dispersion, so it binds large fragments too weakly, to the slab and to each other. A star marks what is adsorbed. Energies are electronic, with no zero-point energy unless they say so. PET-MAD ran with D3 dispersion. The slab is Ni40Si40, with its lowest 32 atoms held, in a cell of 1.16 nm² by 22.5 Å, with a dipole correction. Its k-mesh is 2×2 shifted for structures and 3×3 shifted for energies, which are extrapolated from a Gaussian smearing of 0.2 eV. Each energy had a search for lower electronic states. rev-vdW-DF2's also tested for a magnet, and the other methods have spin only where it found one. Each layer is the lowest that was found with every copy whole and touching the slab, and with no atom of the slab over about 1.8 Å from its site. It has to repeat with the cell, so an order that doesn't fit is missed. Copies may not come within bonding distance, of about 1.25 single bonds, except by metal, Si or B atoms, or as bare P. Nothing here tests a layer against breaking up, or against a compound of the film.", "known_errors": ["Against 9 binding energies of H, O and small molecules on Ru, Rh and Ir, derived from measurements, the mean absolute error was 0.33 eV (29% of the mean size) in rev-vdW-DF2, 0.49 (43%) in r²SCAN+rVV10, 0.33 (29%) in optB88-vdW and 0.29 (25%) in RPBE. In rev-vdW-DF2, all of them were too strong. RPBE's error is mostly that of NH₃ and two alkanes, which it binds too weakly or not at all. In rev-vdW-DF2, 7 differences between them of over 0.2 eV (0.61 on average) were 25% off, and 100% had the right sign. So rev-vdW-DF2 missed our pass mark (0.2 eV and 25%, with differences under 50% off and 85% right in sign). Trends between faces are barely tested. No measured case had a halogen, a precursor or a large ligand, or was on Mo or a compound.", "Against the 7 densest layers seen in vacuum on Ru and Rh, the mean absolute error was 0.10 of a layer (17% of the mean size) in rev-vdW-DF2, 0.14 (23%) in r²SCAN+rVV10, 0.10 (17%) in optB88-vdW and 0.08 (14%) in RPBE. Ours end where one more molecule binds by under 30 kT, partly at assumed temperatures, and Cl's and Br's were 56% and 31% too dense in rev-vdW-DF2, though slow sticking may limit the measured ones. Against 2 measured falls of binding with coverage on Ru, the mean absolute error was 0.18 eV (41% of the mean size) in rev-vdW-DF2, 0.15 (34%) in r²SCAN+rVV10, 0.18 (40%) in optB88-vdW and 0.07 (16%) in RPBE. So rev-vdW-DF2 met our pass mark (20% in the layers, and 0.2 eV and 50% in the falls). No measured case was of a large ligand, or on Mo or a compound.", "For 42 random fragments and faces, a search twice as long from another seed differed by 0.010 eV a copy on average over 216 counts (4% of their mean change with coverage), and 0.24 at worst, where no atom of the slab had moved by over 0.8 Å. Where one had, it was 0.037 eV a copy on average over 69 counts (11% of their mean change with coverage), and 0.23 at worst.", "In 54 random cases with no spin in the narrower cells, VASP's r²SCAN+rVV10 gave the changes in a copy's mean energy with coverage within 0.011 eV of this program's on average (2.4% of their mean size), and 0.05 eV at worst."], "search": "At each count the learned potential PET-MAD began 64 to 96 relaxations, of ordered and random arrangements and of changes to the lowest. Another learned potential also ranked the lowest, with short anneals. DFT relaxed up to 4 of each count, and a lower one may exist.", "reaction": "½ H2(g) → H*", "how_to_read": "A further copy's energy is the mean for those added since the row before. Structures have z from the clean slab's highest atom. Only the last listed copy vibrates, with everything else still, and it needn't be a typical one.", "clean_face_in_rev-vdW-DF2": {"sides_Å": [[11.2, 0.0], [-5.6, 10.31]], "repeats_of_its_smallest_cell": 4, "work_function_eV": 5.01, "highest_atoms_Å": "Si 0.46 4.22 -1.63; Si 6.07 4.22 -1.63; Si 0.46 9.38 -1.63; Si 6.07 9.37 -1.63; Si 2.33 1.64 -1.63; Si 7.93 1.64 -1.63; Si 2.33 6.80 -1.62; Si -3.27 6.80 -1.63; Ni 4.52 2.54 -1.64; Ni -1.08 2.54 -1.64; Ni 4.52 7.70 -1.64; Ni -1.08 7.70 -1.64; Ni 3.88 5.13 -1.64; Ni -1.72 5.12 -1.64; Ni 3.88 10.28 -1.64; Ni -1.72 10.28 -1.65; Si 5.20 0.91 -0.01; Si -0.39 0.91 -0.01; Si 5.21 6.07 -0.01; Si -0.39 6.07 -0.01; Si 3.19 3.49 0.00; Si 8.79 3.49 0.00; Si 3.19 8.65 0.00; Si -2.41 8.65 0.00; Ni 1.06 2.65 -0.09; Ni 6.66 2.65 -0.09; Ni 1.06 7.81 -0.09; Ni 6.66 7.81 -0.09; Ni 1.74 0.07 -0.09; Ni 7.34 0.07 -0.09; Ni 1.74 5.23 -0.09; Ni 7.34 5.23 -0.09"}, "layers": [{"copies": 1, "per_nm²": 0.9, "each_further_copy_eV": {"rev-vdW-DF2": -0.45, "r²SCAN+rVV10": -0.61, "optB88-vdW": -0.45, "RPBE": -0.33, "range": "0.28 eV, 61% of their mean size (0.16 eV without RPBE)", "signs": "agree"}, "in_rev-vdW-DF2": {"copies_by_their_bonds": {"H to 1 Si": 1}, "bonds_to_the_slab_Å": {"H–Si": "1.51"}, "mean_bader_charge_e": -0.63, "work_function_eV": 5.01, "largest_move_of_a_slab_atom_Å": 0.11, "the_last_copy's_wavenumbers_cm-1": "517 564 2020", "structure_Å": "H -1.02 5.85 1.41"}}, {"copies": 4, "per_nm²": 3.5, "each_further_copy_eV": {"rev-vdW-DF2": -0.47, "r²SCAN+rVV10": -0.62, "optB88-vdW": -0.47, "RPBE": -0.36, "range": "0.26 eV, 54% of their mean size (0.15 eV without RPBE)", "signs": "agree"}, "mean_of_all_copies_eV": {"rev-vdW-DF2": -0.47, "r²SCAN+rVV10": -0.62, "optB88-vdW": -0.47, "RPBE": -0.35}, "in_rev-vdW-DF2": {"copies_by_their_bonds": {"H to 1 Si": 4}, "bonds_to_the_slab_Å": {"H–Si": "1.51"}, "to_the_nearest_other_copy_Å": "2.74", "mean_bader_charge_e": -0.63, "work_function_eV": 4.99, "largest_move_of_a_slab_atom_Å": 0.13, "the_last_copy's_wavenumbers_cm-1": "523 564 2021", "structure_Å": "H 10.18 0.74 1.35; H 4.58 0.74 1.36; H 9.49 3.39 1.44; H 3.89 3.39 1.44"}}, {"copies": 8, "per_nm²": 6.9, "each_further_copy_eV": {"rev-vdW-DF2": -0.46, "r²SCAN+rVV10": -0.6, "optB88-vdW": -0.47, "RPBE": -0.36, "range": "0.24 eV, 51% of their mean size (0.14 eV without RPBE)", "signs": "agree"}, "mean_of_all_copies_eV": {"rev-vdW-DF2": -0.46, "r²SCAN+rVV10": -0.61, "optB88-vdW": -0.47, "RPBE": -0.36}, "in_rev-vdW-DF2": {"copies_by_their_bonds": {"H to 1 Si": 8}, "bonds_to_the_slab_Å": {"H–Si": "1.50 to 1.51"}, "to_the_nearest_other_copy_Å": "2.68", "mean_bader_charge_e": -0.62, "work_function_eV": 5.05, "largest_move_of_a_slab_atom_Å": 0.16, "the_last_copy's_wavenumbers_cm-1": "545 570 2026", "structure_Å": "H 3.84 8.55 1.38; H -1.77 8.54 1.38; H 3.84 3.39 1.38; H -1.77 3.39 1.38; H 10.17 0.81 1.38; H 4.57 0.81 1.38; H 4.57 5.97 1.38; H -1.03 5.97 1.38"}}, {"copies": 12, "per_nm²": 10.4, "each_further_copy_eV": {"rev-vdW-DF2": -0.17, "r²SCAN+rVV10": -0.25, "optB88-vdW": -0.13, "RPBE": -0.02, "range": "0.23 eV, 161% of their mean size (0.12 eV without RPBE)", "signs": "too near zero to tell"}, "mean_of_all_copies_eV": {"rev-vdW-DF2": -0.37, "r²SCAN+rVV10": -0.49, "optB88-vdW": -0.35, "RPBE": -0.24}, "in_rev-vdW-DF2": {"copies_by_their_bonds": {"H to 1 Si": 8, "H to 2 Ni": 4}, "bonds_to_the_slab_Å": {"H–Ni": "1.62 to 1.69", "H–Si": "1.50"}, "to_the_nearest_other_copy_Å": "2.63 to 2.85", "mean_bader_charge_e": -0.48, "work_function_eV": 4.98, "largest_move_of_a_slab_atom_Å": 0.14, "the_last_copy_is_bonded": "H to 2 Ni", "the_last_copy's_wavenumbers_cm-1": "389 989 1315", "structure_Å": "H 3.78 3.35 1.41; H -1.81 8.51 1.41; H 4.55 6.00 1.39; H 3.79 8.51 1.41; H 10.15 0.84 1.39; H -1.81 3.35 1.41; H -1.05 5.99 1.39; H 6.69 4.08 0.81; H 1.10 4.07 0.81; H -4.51 9.23 0.81; H 4.55 0.84 1.39; H 1.09 9.23 0.81"}}, {"copies": 16, "per_nm²": 13.9, "each_further_copy_eV": {"rev-vdW-DF2": -0.04, "r²SCAN+rVV10": -0.08, "optB88-vdW": 0.01, "RPBE": 0.1, "range": "0.18 eV, of values near zero (0.09 eV without RPBE)", "signs": "differ, but only by RPBE's"}, "mean_of_all_copies_eV": {"rev-vdW-DF2": -0.28, "r²SCAN+rVV10": -0.39, "optB88-vdW": -0.26, "RPBE": -0.16}, "in_rev-vdW-DF2": {"copies_by_their_bonds": {"H to 1 Si": 8, "H to 2 Ni": 8}, "bonds_to_the_slab_Å": {"H–Ni": "1.64 to 1.71", "H–Si": "1.50"}, "to_the_nearest_other_copy_Å": "2.60 to 2.68", "mean_bader_charge_e": -0.41, "work_function_eV": 5.01, "largest_move_of_a_slab_atom_Å": 0.12, "the_last_copy_is_bonded": "H to 2 Ni", "the_last_copy's_wavenumbers_cm-1": "389 953 1247", "structure_Å": "H 4.56 5.98 1.41; H 4.56 0.82 1.41; H -1.04 5.98 1.41; H 10.16 0.82 1.41; H 3.83 3.40 1.41; H -1.77 8.55 1.41; H 9.43 3.40 1.41; H 3.83 8.55 1.41; H 1.23 4.03 0.88; H -4.36 9.18 0.88; H 6.84 4.03 0.88; H 1.24 9.18 0.88; H 1.55 6.60 0.89; H 1.55 1.45 0.89; H 7.15 6.60 0.89; H 7.15 1.45 0.89"}}, {"copies": 20, "per_nm²": 17.3, "each_further_copy_eV": {"rev-vdW-DF2": 0.31, "r²SCAN+rVV10": 0.26, "optB88-vdW": 0.35, "RPBE": 0.45, "range": "0.19 eV, 55% of their mean size (0.09 eV without RPBE)", "signs": "agree"}, "mean_of_all_copies_eV": {"rev-vdW-DF2": -0.17, "r²SCAN+rVV10": -0.26, "optB88-vdW": -0.14, "RPBE": -0.04}, "in_rev-vdW-DF2": {"copies_by_their_bonds": {"H to 1 Si": 8, "H to 2 Ni": 8, "H to 2 Ni and 1 Si": 2, "H to 1 Ni and 1 Si": 1, "H to 1 Ni": 1}, "bonds_to_the_slab_Å": {"H–Ni": "1.52 to 1.74", "H–Si": "1.49 to 1.86"}, "to_the_nearest_other_copy_Å": "1.98 to 2.61", "mean_bader_charge_e": -0.39, "work_function_eV": 4.93, "largest_move_of_a_slab_atom_Å": 0.29, "the_last_copy_is_bonded": "H to 1 Si", "the_last_copy's_wavenumbers_cm-1": "553 810 2075", "structure_Å": "H 4.54 5.97 1.47; H 7.20 6.56 0.96; H 2.62 10.28 1.21; H 10.11 0.83 1.38; H 1.47 6.63 0.90; H 6.71 3.96 0.93; H -2.91 10.22 1.19; H -2.35 5.11 0.07; H 1.45 1.42 0.96; H -1.70 8.39 1.40; H 0.80 9.13 0.88; H 3.85 3.39 1.37; H -0.98 5.96 1.41; H 6.92 1.47 0.99; H 9.38 3.33 1.46; H 4.42 0.91 1.38; H 1.23 4.02 0.90; H 5.13 7.71 0.03; H -4.65 9.12 0.93; H 3.88 8.48 1.39"}}, {"copies": 24, "per_nm²": 20.8, "mean_of_all_copies_eV": {"rev-vdW-DF2": -0.06, "r²SCAN+rVV10": -0.15, "optB88-vdW": -0.04, "RPBE": 0.07}, "in_rev-vdW-DF2": {"copies_by_their_bonds": {"H to 1 Si": 8, "H to 2 Ni": 8, "H to 2 Ni and 1 Si": 6, "H to 1 Ni and 1 Si": 2}, "bonds_to_the_slab_Å": {"H–Ni": "1.57 to 1.80", "H–Si": "1.49 to 1.77"}, "to_the_nearest_other_copy_Å": "2.03 to 2.54", "copies_under_a_slab_atom": 1, "mean_bader_charge_e": -0.42, "work_function_eV": 4.56, "largest_move_of_a_slab_atom_Å": 1.48, "the_last_copy_is_bonded": "H to 2 Ni and 1 Si", "the_last_copy's_wavenumbers_cm-1": "587 1020 1461", "structure_Å": "H -0.92 5.90 1.48; H 4.84 5.83 2.00; H 3.83 3.32 1.46; H -0.45 7.79 0.14; H 3.82 8.37 1.39; H 1.59 1.52 0.95; H 5.13 7.13 -0.23; H 1.26 9.09 0.97; H -1.70 3.21 1.53; H -2.26 4.97 0.10; H -2.01 8.47 1.46; H 6.72 3.61 1.04; H 3.34 10.25 0.06; H 10.20 0.82 1.39; H 4.70 0.64 1.45; H 7.40 5.51 1.71; H -2.38 10.35 0.14; H 7.26 1.27 0.98; H 6.43 7.68 1.73; H -4.64 9.59 0.97; H 3.42 5.23 0.10; H 1.56 6.57 1.00; H 1.28 4.04 0.99; H 5.23 2.52 0.13"}}], "denser_layers": "With 27 copies DFT's relaxations left no such layer: two copies came within bonding distance (5 starts); one of the slab's atoms left its site (2 starts). So the last row is where the search ended, and a real layer may saturate before or after it.", "lower_structures": ["In rev-vdW-DF2, with 24 in the cell, a start in which one of the slab's atoms left its site ended 1.95 eV a cell lower, so that layer is at best metastable."], "whether_the_methods_agree_on_further_copies": {"margin_eV": 0.05, "on_each_member's_sign": {"agree": 4, "disagree": 1, "too_close_to_tell": 1}, "on_each_pair's_order": {"agree": 12, "disagree": 0, "too_close_to_tell": 3}}, "doubts": ["Some of these results are doubtful; see the notes after them."], "notes_on_the_results": {"doubts": ["With 24 in the cell, atoms of the slab move by up to 1.5 Å, which the listed structures don't show. So those energies include a lifting of atoms or a rebuilding of the face, which wasn't searched for itself. They can lie several eV a cell above the lowest, so no further copy's energy is listed between such a row and the next."]}, "run_times": ["a search for a fragment's layers with the learned potential PET-MAD (107 atoms): 1,456 s on 16 vCPUs (AMD EPYC).", "anneals by molecular dynamics, and relaxations with a learned potential, and not DFT, 8 runs (81 to 107 atoms): 24 to 105 s each on one shared H100.", "relaxations with a learned potential, and not DFT, 8 runs (81 to 107 atoms): 1 to 2 s each on one shared H100.", "rev-vdW-DF2 relaxation of a slab in our DFT code, 35 runs (80 to 107 atoms): 40 to 411 s each on 16 vCPUs (AMD EPYC, Intel Xeon).", "rev-vdW-DF2 single point on a slab in our DFT code, with a search for lower electronic states, 9 runs (80 to 104 atoms): 25 to 588 s each on 16 vCPUs (AMD EPYC, Intel Xeon).", "r²SCAN+rVV10 single point on a slab in our DFT code, with a search for lower electronic states, 8 runs (80 to 104 atoms): 100 to 363 s each on 16 vCPUs (AMD EPYC, Intel Xeon).", "optB88-vdW single point on a slab in our DFT code, with a search for lower electronic states, 8 runs (80 to 104 atoms): 44 to 94 s each on 16 vCPUs (AMD EPYC, Intel Xeon).", "RPBE single point on a slab in our DFT code, with a search for lower electronic states, 8 runs (80 to 104 atoms): 28 to 98 s each on 16 vCPUs (AMD EPYC, Intel Xeon).", "rev-vdW-DF2 force constants of an adsorbate by finite differences in our DFT code, 7 runs (81 to 104 atoms): 83 to 404 s each on 16 vCPUs (AMD EPYC, Intel Xeon)."]}